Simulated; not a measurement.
{"formula": "MnFe", "space_group": "Imma", "property": "plasma frequency and Fermi velocity", "method": {"name": "r²SCAN", "program": "The DFT code and BoltzTraP2 26.3.1", "known_error": "In our tests on 28 metals, its plasma frequencies missed the measured ones by 13% in the median and were mostly too high, most of all in the magnets Fe and FeSn, at 1.7 and 2.6 times the measured."}, "notes": ["BoltzTraP2 interpolated the bands from 816 irreducible k-points. The sums over the Fermi surface are at 300 K, without spin–orbit coupling. The plasma frequency is Drude's, unscreened. All electrons are taken to have one mean free path λ, which isn't calculated. Correlations that make electrons heavier are left out.", "These are the figures of the magnetic order that is given, and can change much with that order.", "The remaining notes are on the crystal's structure and ground state.", "r²SCAN puts the magnetic metals Cr, Fe and Co too low in energy beside many of their compounds, so one that has been made can seem unstable, most of all where that element is among its competing phases.", "A non-collinear magnetic order, of which none was calculated, may be lower.", "r²SCAN can give a metal moments that are too large, or that the real one lacks, and can choose the wrong order.", "r²SCAN's large moments on Mn made several metals' volumes over 5% too large in our tests."], "caution": "The crystal's structure or ground state is in some doubt; see the notes after the results.", "values": {"plasma_frequency_eV": 3.56, "rms_fermi_velocity_1e5_m_per_s": 3.53, "resistivity_times_mean_free_path_1e-16_ohm_m2": 15.0, "lowest_plasma_frequency_eV": 2.03, "highest_plasma_frequency_eV": 4.76, "resistivity_times_mean_free_path_along_best_axis_1e-16_ohm_m2": 8.86, "resistivity_times_mean_free_path_along_worst_axis_1e-16_ohm_m2": 36.6}, "structure": {"cell": {"a": 4.107, "b": 4.163, "c": 6.004}, "sites": [["Mn", "4e", 0, 0.25, 0.1141], ["Fe", "4e", 0, 0.25, 0.6293]], "relaxed_in": "r²SCAN", "starting_structure": "a calculated one from the Alexandria database"}, "ground_state": {"method": "r²SCAN", "program": "dft", "energy_above_hull_meV_per_atom": 108, "magnetic_order": "antiferromagnetic"}, "notes_on_the_results": {"notes": ["The plasma frequency is 4.76 eV along a, 3.35 along b and 2.03 along c, with a root mean square of 3.56. On their own k-mesh, these sums have 0.50 states per eV and atom at the Fermi level.", "The resistivity times λ is 8.86 × 10⁻¹⁶ Ω m² along a, 16.7 along b and 36.6 along c, with a harmonic mean of 15.0.", "The remaining notes are on the crystal's structure and ground state.", "The crystal's relaxation moved far from the starting structure.", "The crystal's relaxation began in space group Pnma with 8 atoms in the primitive cell, and ended within 0.03 Å of the higher symmetry of space group Imma."]}, "run_times": {"this_property": ["r²SCAN single point with band energies, 6 runs (8 atoms, 840 k-points, spin-polarised): from 17 s (bands at 324 k-points) to 20 s (bands at 320 k-points) on 16 vCPUs (AMD EPYC), summing to 1.8 min.", "BoltzTraP2, band interpolation and Boltzmann transport, 3 runs (8 atoms, 12 bands): from 4 s (140 irreducible k-points) to 12 s (816 irreducible k-points) on 4 vCPUs (AMD EPYC), summing to 21 s.", "Together these used 31 vCPU-minutes."]}}